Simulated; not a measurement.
{"formula": "SrGaAl3", "space_group": "I4mm", "property": "optical response and colour of a metal", "method": {"name": "r²SCAN", "program": "dft", "known_error": "In our tests on 21 metals, its reflectance near 633 nm missed the measured one by 4 percentage points in the median, but by 19 to 28 in copper, TiN and AuAl₂, and in an earlier test by 38 in VN."}, "notes": ["The spectrum is that of independent particles, without local fields or spin–orbit coupling. The free electrons' damping isn't calculated, but taken as 0.1 eV. The transitions between bands are smeared by 0.1 eV, and their lifetimes, which would smooth peaks and dips, are left out.", "A reflectance is a flat surface's at normal incidence, and the colour is that of its mirror reflection in daylight. They and ε are means over polarisations. The film is free-standing and has that mean ε, and the sunlight is AM1.5G. The sphere is far smaller than the wavelength, and a value for a range is a mean over photon energy. The dip is the lowest clear local minimum from 390 to 750 nm, and its place is only rough.", "The lowest plasmon is taken as the first energy at which ε₁ rises through zero with an ε₂ under 2, or under 5 if that zero is sharp. The strongest peak of energy loss can lie far higher. Over 8 eV ε₁ often grazes zero, so the plasmon can be many eV wide, and another zero could have counted. Its energy hasn't been tested against measurement."], "values": {"unscreened_plasma_energy_of_free_electrons_eV": 4.18, "least_unscreened_plasma_energy_over_polarisations_eV": 2.55, "polarisation_of_plasmon_and_onset": "across c", "lowest_plasmon_eV": 13.1, "interband_onset_eV": null, "reflectance_percent": {"450 nm": 64, "550 nm": 58, "633 nm": 57, "650 nm": 55}, "permittivity_at_633_nm": {"ε1": 10, "ε2": 31}, "dip_in_reflectance": {"wavelength_nm": 720, "reflectance_percent": 50}, "interband_ε2": {"0.5 eV": 32, "0.75 eV": 19, "1 eV": 23, "1.25 eV": 22, "1.5 eV": 21, "2 eV": 31, "3 eV": 20, "5 eV": 4.1}, "colour_CIELAB": {"L*": 81, "a*": 0, "b*": -4, "C*": 4}, "sunlight_absorbed_by_an_opaque_piece_percent": 41, "daylight_through_a_10_nm_film_percent": 14, "width_of_hyperbolic_range_eV": 0.2, "absorption_of_a_small_sphere_in_water_um2_per_um3": {"400 to 700 nm": 9.5, "700 to 1350 nm": 5.2}, "mean_interband_ε2_from_800_to_2500_nm": 22}, "structure": {"cell": {"a": 4.404, "c": 11.095}, "sites": [["Sr", "2a", 0, 0, 0], ["Ga", "2a", 0, 0, 0.3866], ["Al", "2a", 0, 0, 0.6179], ["Al", "4b", 0, 0.5, 0.254]], "relaxed_in": "r²SCAN", "starting_structure": "a calculated one from the Alexandria database"}, "ground_state": {"method": "r²SCAN", "program": "dft", "energy_above_hull_meV_per_atom": 0, "magnetic_order": "none"}, "notes_on_the_results": {"notes": ["The free electrons' plasma energy is 4.18 eV (4.8 across c and 2.6 along c). The plasmon is given for light polarised across c, where the crystal conducts best. That polarisation's ε₁ first rises through zero at 1.43 eV, but with an ε₂ of 20 that is too damped to count as a plasmon. The lowest zero that is sharp, or has little loss, is the plasmon at 13.10 eV.", "Up to 8 eV, the mean ε₂ of the transitions between bands has a local peak of 31 at 2.1 eV. For light polarised across c, the ε₂ of the transitions between bands is already over 1 at 0.3 eV, the lowest energy that is looked at, so no onset is given. A clear window, in which it stays under 1 just above the plasmon, is looked for only where the plasmon lies under 5 eV.", "At 633 nm, depending on the polarisation, it reflects 56% across c and 59% along c, a contrast of 3 points.", "Between 0.5 and 5 eV, a small sphere of it in water absorbs with its most prominent peak at 1.64 eV, where its cross-section for each volume is 6.9 μm² per μm³ and ε is 3.2 + 18i for the polarisation that absorbs most. By 5 eV that cross-section has risen further, to 83. The sphere's plasmon needs ε₁ near −3.5 and a small ε₂.", "From 0.61 eV to 0.81 eV the crystal is hyperbolic: ε₁ is negative for one polarisation and positive for another, and in both larger in size than ε₂. The loss matters least at 0.69 eV, where ε is −46 + 31i across c and 18 + 12i along c. Its lower end is set by the positive ε₁, and just beyond it ε is 11 + 12i along c. Its upper end is set by the negative ε₁, and just beyond it ε is −25 + 26i across c."]}, "run_times": {"this_property": ["r²SCAN single point with independent-particle optics (5 atoms, 576 k-points, 37 empty bands): 2.2 min on 4 vCPUs (AMD EPYC)."]}}